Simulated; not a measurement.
{"formula": "Ca2MgSbN", "space_group": "P4/mmm", "property": "phonon spectrum", "method": {"name": "harmonic phonons by finite displacements in r²SCAN", "program": "Our DFT code for the forces and phonopy 4.13 for the interpolation, with our own scripts for the force constants and sums", "known_error": "In our tests of r²SCAN, 11 of 136 crystals with a measured structure had an imaginary mode, and in 7 crystals whose lowest mode was at 20i to 73i cm⁻¹, VASP's lay within 9 cm⁻¹ of it."}, "notes": ["The force constants are from frozen waves at 10 distinct wavevectors, on a superlattice that is at least 16 Å across. The softest waves were calculated again with more k-points.", "The electrons are smeared by 0.15 eV, which weakens any anomaly that comes from the Fermi surface.", "The zone's boundary is listed only where a wave doubles the cell.", "In a metal an imaginary mode can depend on the functional: in our test on a compound without moments, one of about 70i cm⁻¹ in r²SCAN was a real 75 in PBEsol.", "The k-points can move a metal's low modes far: in our tests a denser mesh raised one by half in one metal, and made a large imaginary one real in another.", "The dispersion's lines are in the reciprocal axes of the conventional cell, and run from Γ up to the wave that doubles the primitive cell. A point with * is interpolated, which is least sure for the lowest branches, and can make a real mode imaginary.", "A negative frequency is an imaginary one.", "The values leave out spin–orbit coupling."], "caution": "Some of these results are doubtful; see the notes after them.", "structure": {"cell": {"a": 4.897, "c": 4.31}, "sites": [["Ca", "2e", 0, 0.5, 0.5], ["Mg", "1a", 0, 0, 0], ["Sb", "1c", 0.5, 0.5, 0], ["N", "1b", 0, 0, 0.5]], "relaxed_in": "r²SCAN", "starting_structure": "a calculated one from the Alexandria database"}, "values": {"has_imaginary_modes": true, "most_imaginary_frequency_cm-1": -37, "most_imaginary_at": "A", "highest_frequency_cm-1": 480, "optical_frequencies_at_gamma_cm-1": [79, 79, 143, 175, 180, 180, 259, 259, 289, 343, 343, 443], "frequencies_at_zone_boundary_cm-1": {"A": [-37, -37, 121, 122, 136, 136, 188, 223, 232, 239, 239, 379, 424, 424, 438], "X": [75, 85, 96, 110, 140, 170, 190, 191, 209, 246, 261, 274, 363, 450, 478], "R": [81, 90, 94, 118, 178, 189, 191, 196, 207, 211, 301, 346, 370, 400, 413], "Z": [84, 84, 137, 139, 139, 167, 167, 189, 208, 240, 240, 338, 352, 352, 480], "M": [90, 90, 108, 122, 158, 158, 181, 181, 186, 238, 262, 314, 410, 410, 447]}, "dispersion_cm-1": {"(ζ, 0, 0)": {"ζ = 0": [0, 0, 0, 79, 79, 143, 175, 180, 180, 259, 259, 289, 343, 343, 443], "ζ = 1/8*": [27, 35, 48, 80, 100, 145, 176, 182, 182, 258, 260, 287, 345, 368, 444], "ζ = 1/4*": [49, 65, 83, 84, 139, 146, 180, 185, 186, 258, 259, 283, 351, 421, 447], "ζ = 3/8*": [66, 86, 87, 103, 143, 167, 187, 189, 195, 253, 260, 277, 359, 449, 463], "ζ = 1/2": [75, 85, 96, 110, 140, 170, 190, 191, 209, 246, 261, 274, 363, 450, 478]}, "(ζ, ζ, 0)": {"ζ = 0": [0, 0, 0, 79, 79, 143, 175, 180, 180, 259, 259, 289, 343, 343, 443], "ζ = 1/8*": [43, 48, 62, 85, 110, 147, 176, 176, 192, 251, 267, 286, 353, 383, 445], "ζ = 1/4": [69, 85, 93, 108, 149, 155, 162, 178, 221, 231, 273, 282, 378, 435, 448], "ζ = 3/8*": [81, 95, 103, 133, 144, 160, 170, 181, 204, 252, 253, 302, 401, 430, 448], "ζ = 1/2": [90, 90, 108, 122, 158, 158, 181, 181, 186, 238, 262, 314, 410, 410, 447]}, "(0, 0, ζ)": {"ζ = 0": [0, 0, 0, 79, 79, 143, 175, 180, 180, 259, 259, 289, 343, 343, 443], "ζ = 1/8*": [39, 39, 58, 97, 97, 160, 177, 177, 178, 256, 256, 296, 346, 346, 451], "ζ = 1/4*": [63, 63, 101, 127, 127, 171, 171, 183, 191, 249, 249, 312, 352, 352, 468], "ζ = 3/8*": [78, 78, 128, 140, 140, 167, 167, 187, 207, 242, 242, 329, 353, 353, 478], "ζ = 1/2": [84, 84, 137, 139, 139, 167, 167, 189, 208, 240, 240, 338, 352, 352, 480]}}, "density_of_states": {"bin_width_cm-1": 25, "percent_of_modes": [0, 1, 6, 8, 8, 10, 7, 9, 8, 10, 4, 2, 2, 3, 5, 3, 4, 5, 3, 0], "percent_imaginary": 0.2}, "mean_frequency_cm-1": null, "zero_point_energy_meV_per_atom": null, "vibrational_entropy_J_per_K_mol_atoms": null, "isochoric_heat_capacity_J_per_K_mol_atoms": null}, "ground_state": {"method": "r²SCAN", "program": "our DFT code", "energy_above_hull_meV_per_atom": 34, "magnetic_order": "none"}, "notes_on_the_results": {"notes": ["There are imaginary modes at 1 of the 10 wavevectors that were calculated. The lowest calculated mode is 37i cm⁻¹ at A. It has 41% of its kinetic energy on Sb, 36% on Mg and 23% on Ca. Mg moves furthest. So the crystal, as calculated, would distort at 0 K, unless zero-point motion prevents it. Heat can make such a structure stable, which harmonic phonons can't show.", "The sums over the modes don't count as values, since they need every mode to be real. With every imaginary mode, which is 0.2% of all, taken as a real one of the same size, the sums over the zone give a mean frequency of 221 cm⁻¹, a zero-point energy of 41.0 meV per atom, and at 298 K an entropy of 28.8 and a heat capacity of 22.3 J/(K·mol of atoms).", "It's calculated as a metal, without LO–TO splitting, so if the real crystal has a gap, the top of each band of modes may be too low.", "The remaining notes are on the crystal's structure and ground state.", "The ground state's bands, in r²SCAN, touch or overlap only slightly, and that functional can close a real gap."]}, "run_times": {"this_property": ["Our DFT code, r²SCAN single point, 2 runs (5 atoms): 23 s (864 k-points) and 30 s (2,048 k-points) on 4 vCPUs (Intel Xeon).", "Our DFT code, r²SCAN single point, 37 runs: from 20 s (5 atoms, 864 k-points) to 1.7 min (20 atoms, 216 k-points) on 16 vCPUs (Intel Xeon), summing to 32 min.", "phonopy, phonon spectrum and thermal properties from given force constants (5 atoms): 1 s on 4 vCPUs (AMD EPYC).", "phonopy, phonon density of states from given force constants (5 atoms): 2 s on 4 vCPUs (AMD EPYC).", "phonopy, phonon dispersion from given force constants (5 atoms): 2 s on 4 vCPUs (AMD EPYC).", "Together these used 8.5 vCPU-hours."]}}